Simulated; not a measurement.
{"formula": "Ca2MgMoO6", "space_group": "C2/m", "property": "Bader charges", "method": {"name": "r²SCAN, with Bader's analysis of the density", "program": "our DFT code", "known_error": "In our tests on over 100 crystals, our DFT code's and VASP's mean charges of an element differed by 0.01 e in the median, and by about 0.3 e at most, in perchlorates, where our DFT code's match a calculation with all the electrons."}, "notes": ["A Bader charge is not an oxidation state: in a salt it's usually smaller, and in an alloy it also counts how the atoms share the space.", "Our own script averages the atoms' charges, and gives any maximum of the density on a bond between two like atoms of a non-metal or metalloid to those atoms.", "The remaining notes are on the crystal's structure and ground state.", "The gap in r²SCAN is typically 20 to 30% too narrow, by our tests."], "structure": {"cell": {"a": 9.425, "b": 5.474, "c": 5.479, "beta": 125.19}, "sites": [["Ca", "4i", 0.2498, 0, 0.7332], ["Mg", "2a", 0, 0, 0], ["Mo", "2d", 0, 0.5, 0.5], ["O", "4i", 0.2617, 0, 0.1668], ["O", "8j", 0.052, 0.2561, 0.312]], "relaxed_in": "r²SCAN", "starting_structure": "a calculated one from the Alexandria database"}, "values": {"mean_charges_e": {"Ca": 1.62, "Mg": 1.76, "Mo": 2.88, "O": -1.31}, "mean_basin_volumes_Å3": {"Ca": 11.7, "Mg": 4.4, "Mo": 8.2, "O": 13.2}}, "ground_state": {"method": "r²SCAN", "program": "our DFT code", "energy_above_hull_meV_per_atom": 20, "magnetic_order": "none"}, "notes_on_the_results": {"notes": ["The remaining notes are on the crystal's structure and ground state.", "Another structure of this formula, one from Alexandria in space group P2_1/c, lies 20 meV per atom below the crystal."]}, "run_times": {"this_property": ["Our DFT code, r²SCAN single point with Bader charges (10 atoms, 7×7×7 k-mesh): 16 s on 4 vCPUs (AMD EPYC)."]}}